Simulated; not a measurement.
{"formula": "C6H5O7PSSn2", "space_group": "P-1", "property": "spin–orbit splittings at the band edges", "method": {"name": "r²SCAN with spin–orbit coupling", "program": "dft", "known_error": "In our tests on 11 semiconductors with no atom heavier than tellurium, r²SCAN's split-off energies were typically 5% under the measured ones (in Carrier and Wei, arXiv:cond-mat/0403409), while its gaps are usually too narrow, and its spin splittings have had only one test against measurement (Sakano et al., arXiv:1205.3005)."}, "notes": ["The bands, and so the gap, were made self-consistent with spin–orbit coupling, with no atom moved.", "The crystal has an inversion, which with time reversal keeps every level twofold, so no band's spins are split.", "Coordinates of k are in the reciprocal axes of the conventional cell.", "The remaining notes are on the crystal's structure and ground state.", "The gap in r²SCAN+rVV10 is typically 20 to 30% too narrow, by our tests."], "structure": {"cell": {"a": 6.904, "b": 8.318, "c": 9.978, "alpha": 81.28, "beta": 87.04, "gamma": 75.29}, "sites": [["Sn", "2i", 0.1385, 0.1167, 0.3516], ["Sn", "2i", 0.3127, 0.3425, 0.5777], ["H", "2i", 0.0566, 0.6998, 0.4522], ["H", "2i", 0.1578, 0.8957, 0.1313], ["H", "2i", 0.2683, 0.4335, 0.9655], ["H", "2i", 0.2554, 0.0392, 0.9113], ["H", "2i", 0.3757, 0.5744, 0.7479], ["C", "2i", 0.2046, 0.6576, 0.0593], ["C", "2i", 0.2036, 0.8267, 0.0464], ["C", "2i", 0.2664, 0.5654, 0.9531], ["C", "2i", 0.2589, 0.9067, 0.9238], ["C", "2i", 0.3168, 0.8165, 0.8147], ["C", "2i", 0.3239, 0.6457, 0.831], ["P", "2i", 0.3756, 0.9223, 0.6532], ["O", "2i", 0.0586, 0.2973, 0.4867], ["O", "2i", 0.0901, 0.3476, 0.7706], ["O", "2i", 0.1461, 0.3858, 0.1981], ["O", "2i", 0.2112, 0.9316, 0.5522], ["O", "2i", 0.2428, 0.5871, 0.3222], ["O", "2i", 0.3995, 0.0917, 0.6803], ["O", "2i", 0.4218, 0.1812, 0.3972], ["S", "2i", 0.1221, 0.5612, 0.2146]], "relaxed_in": "r²SCAN+rVV10", "starting_structure": "a measured one from the Crystallography Open Database"}, "values": {"r²SCAN_gap_without_the_coupling_eV": 3.47, "r²SCAN_gap_with_the_coupling_eV": 3.47, "valence_top_at": "near k = (0.06, 0.1, −0.04)", "conduction_bottom_at": "zone-boundary point k = (0.5, 0, 0.5)", "valence_spin_splitting_meV": 0, "valence_spin_splitting_coefficient_α_eV_Å": 0, "conduction_spin_splitting_meV": 0, "conduction_spin_splitting_coefficient_α_eV_Å": 0}, "ground_state": {"method": "r²SCAN+rVV10", "program": "dft", "energy_above_hull_meV_per_atom": 237, "magnetic_order": "none"}, "notes_on_the_results": {"notes": ["Without the coupling, neither edge is a threefold level that lies clear of the other bands, so no split-off energy is given."]}, "run_times": {"this_property": ["r²SCAN single point, 2 runs (44 atoms): 10 s (18 k-points) and 26 s (80 k-points) on 16 vCPUs (AMD EPYC).", "r²SCAN single point with band energies, 4 runs (44 atoms, 18 k-points): from 10 s (bands at 15 k-points) to 26 s (bands at 53 k-points) on 16 vCPUs (AMD EPYC), summing to 66 s.", "r²SCAN+SOC single point with band energies (44 atoms, 18 k-points, with a search for the band edges over many further k-points): 43 s on 16 vCPUs (AMD EPYC).", "Together these used 39 vCPU-minutes."]}}